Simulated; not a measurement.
{"property": "core-level binding energies and their shifts (XPS)", "surface": "amorphous Al₂O₃ with 7.2 OH per nm²", "species": "What this step leaves on the surface.", "step": "First ligand exchange, on amorphous Al₂O₃ with 7.2 OH per nm²: AlMe₃ monomer binds at O–H and loses Me as CH₄", "equation": "O–H* + AlMe₃ → O–AlMe₂* + CH₄", "notation": "A star marks what is bound to the surface. Me is methyl. AlMe₃ arrives as a monomer. Such compounds can form dimers or chains, and the energies leave out what it takes to part those.", "molecules": ["AlMe₃, trimethylaluminium (TMA)", "CH₄, methane"], "structure_from": "r²SCAN+rVV10 in our DFT code relaxed it, after a search with a learned potential. In that functional the step's energy is -3.37 eV, where a negative one is downhill. That doesn't show that the step occurs, and the product may have lower forms.", "series": ["Core levels after a step on several surfaces: AlMe₃ monomer binds at X–H and loses Me as CH₄, changing the surface", "Core levels after a step on amorphous Al₂O₃ with 7.2 OH per nm²: MMe₃ binds at O–H and loses Me as CH₄, changing the central atom M"], "slab": "The slab was cut from a glass that the learned potential PET-MAD-S 1.6 quenched from the melt, and that r²SCAN+rVV10 relaxed to zero stress. Its lower part is held, and carries three split water molecules. That potential placed the water, and annealed the slab, and r²SCAN+rVV10 then chose among several forms. Here its cell has 37 Al, 61 O, 19 H and 2 C in all, on 1.11 nm², which makes 0.90 of the added species per nm². This is one patch of 1.1 nm² of one glass, whose sites differ from each other and from other patches'. The clean face is metastable, as a rearranged form of a slab of 111 atoms lies about 1.0 eV lower in r²SCAN+rVV10.", "definition": "A binding energy is the energy that takes one electron out of that atom's core shell, with the other electrons relaxed and the nuclei held, as in the main line of an X-ray photoelectron spectrum (XPS). It counts from the clean face's vacuum level, with the substrate's own lines held where they are on the clean face, as spectra are aligned in practice. A measured spectrum counts from the sample's Fermi level, and so lies several eV lower, so it's the distances between the lines here, the substrate's included, that compare with one. A shift is this line less the other, so that a positive one is a higher binding energy. Its initial-state part is the change in the depth of the shell's Kohn–Sham level without a hole, and its final-state part is the rest, which is negative where the hole is better screened. Satellites, multiplets and vibrations are left out.", "method": "Plane-wave PAW DFT in VASP 6.6.1, in r²SCAN, HSE06 and PBEsol, all on that one structure, with a cutoff of 450 eV, real-space projectors, Gaussian smearing of 0.05 eV, the Γ point, and the Coulomb kernel cut off across the vacuum. The PAW files are Al_GW, O, H and C. Each energy is the difference of two self-consistent total energies, with and without the hole (ΔSCF). The hole is spherical and has no spin, and the rest of the core is frozen. The runs have no spin. The electron leaves the slab. Our own classical correction turns the thin slab, with a hole in every cell, into a thick solid with one hole. It treats the hole as a charge in a layered dielectric (after Komsa and Pasquarello, Phys. Rev. Lett. 110, 095505, 2013), whose permittivity is the slab's own answer to a field in r²SCAN. With a hole the bands' fillings are held, with few or no empty bands, so VASP's warnings of too few bands and of their order are expected. The energy is minimised until a step gains under 3 meV, or for at most 16 steps (twice, if those still gain over 30), in PBEsol from the ground state's orbitals, and then in each other functional from the last one's. That aims at the state which grows out of the ground state, though where the hole pulls an empty level down, electrons can drift into it. Charges are Bader's, from critic2, and count the hole's own. They're only a rough guide to a shift, since a hole makes its atom's basin swell, and the border between two atoms of one element moves easily. So a species' gain of Bader electrons overstates what the hole draws from the slab, most of all where its atom is bonded to the surface. A bond here is a distance within about 0.4 Å of the sum of two covalent radii. For H that is 0.3 Å, so a line's fragment may be named without an H that bridges to the surface.", "scale": "The calculation gives only differences, so each functional is made to match one measured line of each element, which no shift depends on: Al 2p3/2 at 72.7 eV from the Fermi level in aluminium (as given by Preobrajenski et al., 2021), with HSE06 made to match r²SCAN on AlCl3 gas instead; C 1s at 290.84 eV in CH4 gas (as given by Wang and Chong, 2025); O 1s at 539.9 eV in H2O gas (as given by Ozaki et al., 2016). ", "known_errors": "Our lab check was on OH, water and small molecules on oxides, half of them on TiO₂. r²SCAN missed 14 measured shifts between two lines of one element in one sample by 0.30 eV on average, or 11% of their mean size (HSE06 by 0.31 eV and PBEsol by 0.29 eV), and by 1.1 at most, and had the right sign in 14 of the 14 of 0.2 eV or more. It missed 4 distances between lines of unlike elements by 0.34 eV on average, or 0.16% (HSE06 by 0.26 eV and PBEsol by 0.53 eV), and by 0.5 at most. That met our own marks. It had no case like this one, with such a species on this sort of substrate, so these values' errors may be larger. The scale of Al is set in a metallic crystal, and carries over to other materials less well. On such scales r²SCAN's binding energies of gases were off from measurements by -0.1 to +0.1 eV for Sn, -1.2 to -0.3 eV for Ti, -1.1 to -0.3 eV for Cr, +0.3 to +0.4 eV for Fe and +0.2 to +0.9 eV for Co (at most 0.3%), and no other element was tested. A distance between such a line and another element's has that error too, and shifts between like compounds should be surer. On the molecules by which we chose the PAW files, r²SCAN's shifts differed on average from those of all-electron PySCF, whose whole core relaxes, by 0.15 eV for Al (6%; 6 molecules; 0.09 eV in the final-state part alone), 0.05 eV for C (1%; 10 molecules; 0.03 eV in the final-state part alone) and 0.03 eV for O (2%; 8 molecules; 0.05 eV in the final-state part alone). In tests on a few insulators and semiconductors, a line moved by 0.03 eV on average and 0.16 at most with the holes twice as far apart, at the same coverage (21 holes, in PBEsol); by 0.03 eV on average and 0.10 at most with a thicker slab (9 holes, in PBEsol); by 0.01 eV on average and 0.08 at most with a finer k-mesh (15 holes, in PBEsol); by 0.03 eV on average and 0.13 at most with a cutoff of 600 eV and exact projectors (9 holes, in r²SCAN). Between our thin slabs of one compound, the distance of the substrate's own lines from each other varies by up to about 0.4 eV (0.7 in SrTiO₃). No shift of a surface species from a free molecule was checked against measurements, and such a one also has the error of the face's vacuum level. The lines are for this coverage, and include the field of the species in the other cells. In three PBEsol tests outside metals, a quarter of the coverage moved a line by 0.14 to 0.37 eV, or 14 to 27% of the species' change to the vacuum level. A line also depends on its structure: bonds 0.02 Å shorter moved one molecule's Hf 4f by 0.22 eV.", "substrate": {"about": "Its own lines are of a hole on one atom near the clean slab's middle, which is only 5 Å under its outermost atoms, moved by their initial-state shifts to the mean of that element's atoms there.", "binding_energy_eV": {"Al 2p3/2": {"r²SCAN": 79.2, "HSE06": 79.16, "PBEsol": 78.93}, "O 1s": {"r²SCAN": 536.03, "HSE06": 535.99, "PBEsol": 536.04}}, "standard_deviation_of_those_atoms'_levels_in_r²SCAN_eV": {"Al": 0.38, "O": 0.44}, "electronic_permittivity_in_the_slab's_middle_in_r²SCAN": 2.8, "change_of_the_vacuum_level_from_the_clean_face's_in_r²SCAN_eV": -0.16}, "lines": [{"line": "Al 2p3/2", "atom": "Al1", "which_is": "Al in C2H6Al, bonded to 2 C, and to 2 O of the surface", "atoms_like_it_with_itself": 1, "bond_lengths_ang": {"C": [1.96, 1.96], "surface O": [1.81, 1.84]}, "height_over_the_clean_face's_outermost_heavy_atom_ang": -0.4, "binding_energy_eV": {"r²SCAN": 78.61, "HSE06": 78.55, "PBEsol": 78.45}, "shifts": [{"from": "the substrate's own line", "eV": {"r²SCAN": -0.59, "HSE06": -0.6, "PBEsol": -0.48}, "initial-state_part_in_r²SCAN_eV": -0.76, "final-state_part_in_r²SCAN_eV": 0.17}, {"from": "free AlMe3's Al bonded to 3 C", "eV": {"r²SCAN": -0.73, "HSE06": -0.75, "PBEsol": -0.87}, "initial-state_part_in_r²SCAN_eV": 0.18, "final-state_part_in_r²SCAN_eV": -0.91}], "in_r²SCAN": {"bader_charge_without_and_with_the_hole_e": [2.36, 2.58], "species'_gain_of_bader_electrons_with_the_hole": 0.26, "correction_for_the_hole's_images_already_included_eV": 2.93}}, {"line": "C 1s", "atom": "C2", "which_is": "C in C2H6Al, bonded to 3 H and Al", "atoms_like_it_with_itself": 2, "bond_lengths_ang": {"H": [1.1, 1.1, 1.1], "Al": [1.96]}, "height_over_the_clean_face's_outermost_heavy_atom_ang": -0.1, "binding_energy_eV": {"r²SCAN": 288.67, "HSE06": 288.7, "PBEsol": 288.68}, "shifts": [{"from": "free AlMe3's C bonded to 3 H and Al", "eV": {"r²SCAN": -0.78, "HSE06": -0.78, "PBEsol": -0.86}, "initial-state_part_in_r²SCAN_eV": 0.15, "final-state_part_in_r²SCAN_eV": -0.93}], "in_r²SCAN": {"bader_charge_without_and_with_the_hole_e": [-0.71, -1.38], "species'_gain_of_bader_electrons_with_the_hole": 0.11, "range_of_the_like_atoms'_initial-state_shifts_from_this_one_eV": [0.0, 0.11], "correction_for_the_hole's_images_already_included_eV": 2.96}}, {"line": "O 1s", "atom": "O3", "which_is": "surface O bonded to H and Al, and to Al of the species", "atoms_like_it_with_itself": 1, "bond_lengths_ang": {"H": [0.96], "Al": [1.9], "species Al": [1.81]}, "height_over_the_clean_face's_outermost_heavy_atom_ang": -0.5, "binding_energy_eV": {"r²SCAN": 538.16, "HSE06": 538.13, "PBEsol": 538.11}, "shifts": [{"from": "the substrate's own line", "eV": {"r²SCAN": 2.13, "HSE06": 2.14, "PBEsol": 2.07}, "initial-state_part_in_r²SCAN_eV": 1.16, "final-state_part_in_r²SCAN_eV": 0.97}], "in_r²SCAN": {"bader_charge_without_and_with_the_hole_e": [-1.51, -0.88], "correction_for_the_hole's_images_already_included_eV": 2.88}}, {"line": "O 1s", "atom": "O4", "which_is": "surface O bonded to 2 Al, and to Al of the species", "atoms_like_it_with_itself": 1, "bond_lengths_ang": {"Al": [1.8, 1.87], "species Al": [1.84]}, "height_over_the_clean_face's_outermost_heavy_atom_ang": -2.2, "binding_energy_eV": {"r²SCAN": 536.65, "HSE06": 536.61, "PBEsol": 536.65}, "shifts": [{"from": "the substrate's own line", "eV": {"r²SCAN": 0.62, "HSE06": 0.62, "PBEsol": 0.61}, "initial-state_part_in_r²SCAN_eV": 0.59, "final-state_part_in_r²SCAN_eV": 0.03}], "in_r²SCAN": {"bader_charge_without_and_with_the_hole_e": [-1.67, -0.95], "correction_for_the_hole's_images_already_included_eV": 2.72}}], "agreement_of_the_functionals": {"shifts_whose_sign_they_agree_on": 5, "shifts_whose_sign_they_disagree_on": 0, "their_mean_span": "0.09 eV, or 9% of the shifts' mean size"}, "clean_face's_top_atoms'_binding_energies_in_r²SCAN_eV": ["O bonded to H and 2 Al, 1.3 Å deep: 537.32", "O bonded to H and 2 Al, 2.4 Å deep: 537.54", "Al bonded to 5 O, 1.4 Å deep: 79.40", "Al bonded to 5 O, 3.2 Å deep: 79.84", "O bonded to H and Al, 0.0 Å deep: 536.31", "O bonded to H and Al, 0.5 Å deep: 537.19", "O bonded to H and 3 Al, 2.9 Å deep: 537.35", "Al bonded to 6 O, 2.8 Å deep: 79.67", "O bonded to 3 Al, 2.8 Å deep: 535.97", "O bonded to 3 Al, 2.8 Å deep: 536.76", "Al bonded to 4 O, 3.0 Å deep: 79.31", "O bonded to 2 Al, 2.5 Å deep: 535.84"], "structure": {"about": "In Å, with z along the outward normal. The atoms with lines are numbered, and the rest of the species and the slab's nearest atoms follow.", "cell_ang": [[10.363, 0.0, 0.0], [-0.074, 10.699, 0.0], [0.0, 0.0, 23.0]], "atoms": ["Al1 0.00 0.00 0.00", "C2 -1.55 1.16 0.31", "O3 -0.48 -1.75 -0.10", "O4 0.23 -0.25 -1.81", "H -1.82 1.21 1.37", "H -2.44 0.84 -0.25", "H -1.32 2.19 -0.01", "C 1.61 0.33 1.06", "H 1.46 -0.07 2.07", "H 2.51 -0.16 0.68", "H 1.81 1.40 1.20", "H -0.88 -2.36 0.52", "Al 1.54 0.64 -2.66", "Al -0.69 -1.87 -1.99", "H 3.32 2.22 0.05", "H -3.27 2.62 0.68", "H -2.88 -1.48 -1.01", "O -2.55 -2.10 -1.67", "H 5.12 -0.49 0.72", "O -0.77 -1.66 -3.84", "O 0.92 0.34 -4.32", "O -0.03 -3.60 -2.02", "Al -0.96 0.21 -4.21", "O 5.03 -0.74 -0.20", "O 5.83 1.46 -1.98", "O 3.03 -0.21 -2.14", "H 8.03 3.77 -2.20", "O 3.95 2.07 -0.65", "O -4.01 3.18 0.45", "Al 4.50 0.47 -1.34", "O 1.44 2.37 -2.37", "O 9.43 4.26 -2.08", "Al 7.20 1.74 -3.18", "O -1.27 1.93 -3.56", "O 7.73 0.04 -3.35"]}, "run_times": ["the ground state of a slab in VASP, in PBEsol and then r²SCAN and then HSE06, with its answer to a field (119 atoms): 794 s on 16 vCPUs (AMD EPYC).", "a core hole of a slab in VASP, in PBEsol and then r²SCAN and then HSE06, 4 runs (119 atoms): 380 to 431 s each on 16 vCPUs (Intel Xeon)."]}